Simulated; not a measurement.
{"formula": "La2CF", "space_group": "R-3m", "property": "optical response and colour of a metal", "method": {"name": "r²SCAN", "program": "dft", "known_error": "In our tests on 21 metals, its reflectance near 633 nm missed the measured one by 4 percentage points in the median, but by 19 to 28 in copper, TiN and AuAl₂, and in an earlier test by 38 in VN."}, "notes": ["The spectrum is that of independent particles, without local fields or spin–orbit coupling. The free electrons' damping isn't calculated, but taken as 0.1 eV. The transitions between bands are smeared by 0.1 eV, and their lifetimes, which would smooth peaks and dips, are left out.", "A reflectance is a flat surface's at normal incidence, and the colour is that of its mirror reflection in daylight. They and ε are means over polarisations. The film is free-standing and has that mean ε, and the sunlight is AM1.5G. The sphere is far smaller than the wavelength, and a value for a range is a mean over photon energy. The dip is the lowest clear local minimum from 390 to 750 nm, and its place is only rough.", "r²SCAN misplaces the f levels of La, so the transitions from or to them are unreliable.", "The lowest plasmon is taken as the first energy at which ε₁ rises through zero with an ε₂ under 2, or under 5 if that zero is sharp. The strongest peak of energy loss can lie far higher. Over 8 eV ε₁ often grazes zero, so the plasmon can be many eV wide, and another zero could have counted. Its energy hasn't been tested against measurement."], "values": {"unscreened_plasma_energy_of_free_electrons_eV": 4.29, "least_unscreened_plasma_energy_over_polarisations_eV": 3.81, "polarisation_of_plasmon_and_onset": "across c", "lowest_plasmon_eV": 10.09, "interband_onset_eV": null, "reflectance_percent": {"450 nm": 23, "550 nm": 23, "633 nm": 21, "650 nm": 20}, "permittivity_at_633_nm": {"ε1": 3.2, "ε2": 4.1}, "dip_in_reflectance": {"wavelength_nm": 660, "reflectance_percent": 20}, "interband_ε2": {"0.5 eV": 3.7, "0.75 eV": 2.2, "1 eV": 9.1, "1.25 eV": 3.9, "1.5 eV": 3.0, "2 eV": 3.9, "3 eV": 4.6, "5 eV": 4.4}, "colour_CIELAB": {"L*": 54, "a*": -3, "b*": -2, "C*": 4}, "sunlight_absorbed_by_an_opaque_piece_percent": 59, "daylight_through_a_10_nm_film_percent": 62, "width_of_hyperbolic_range_eV": 0.0, "absorption_of_a_small_sphere_in_water_um2_per_um3": {"400 to 700 nm": 14, "700 to 1350 nm": 20}, "mean_interband_ε2_from_800_to_2500_nm": 4.4}, "structure": {"cell": {"a": 3.806, "c": 18.754}, "sites": [["La", "6c", 0, 0, 0.2568], ["C", "3a", 0, 0, 0], ["F", "3b", 0, 0, 0.5]], "relaxed_in": "r²SCAN", "starting_structure": "a calculated one, made by putting other elements into a structure from the Materials Project or the Crystallography Open Database and relaxing it with the learned potential PET-OMat"}, "ground_state": {"method": "r²SCAN", "program": "dft", "energy_above_hull_meV_per_atom": 4, "magnetic_order": "none"}, "notes_on_the_results": {"notes": ["The free electrons' plasma energy is 4.29 eV (4.5 across c and 3.8 along c). The plasmon is given for light polarised across c, where the crystal conducts best. That polarisation's ε₁ first rises through zero at 1.53 eV, but with an ε₂ of 2.6 that is too damped to count as a plasmon. With such a loss a zero counts only if its width is under a fifth of its energy, and this one's width is 0.34 eV. The lowest zero that is sharp, or has little loss, is the plasmon at 10.09 eV. By axis, the lowest plasmons are: none under 8 eV (a zero at 1.53 eV is too damped) across c and 6.03 eV (a zero at 0.78 eV is too damped) along c.", "Up to 8 eV, the mean ε₂ of the transitions between bands has local peaks of 9.1 at 1.0 eV, 12 at 3.8 eV, 5.2 at 5.6 eV and 5.5 at 6.5 eV. For light polarised across c, the ε₂ of the transitions between bands is already over 1 at 0.3 eV, the lowest energy that is looked at, so no onset is given. A clear window, in which it stays under 1 just above the plasmon, is looked for only where the plasmon lies under 5 eV.", "At 633 nm, depending on the polarisation, it reflects 20% across c and 22% along c, a contrast of 3 points by the unrounded values.", "Between 0.5 and 5 eV, a small sphere of it in water absorbs with its most prominent peak at 1.36 eV, where its cross-section for each volume is 48 μm² per μm³ and ε is −3.3 + 2.3i for the polarisation that absorbs most. By 5 eV that cross-section has risen further, to 82. The sphere's plasmon needs ε₁ near −3.5 and a small ε₂.", "From 6.89 eV to 7.46 eV, ε₁ is negative for one polarisation and positive for another, and that is the widest of several such stretches. But to count as hyperbolic it has to be larger in size than ε₂ in both, and no such range is 0.05 eV wide. Within that stretch it comes nearest at 7.16 eV, where ε is −0.75 + 3.8i across c and 1.4 + 3.1i along c."]}, "run_times": {"this_property": ["r²SCAN single point with independent-particle optics (4 atoms, 864 k-points, 48 empty bands, k·p interpolation between the k-points): 8.8 min on 4 vCPUs (AMD EPYC)."]}}